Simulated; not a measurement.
{"material": "amorphous SiO₂/largely crystalline HfO₂ with an oxide layer of Ho, at 10.9×10¹⁴ cations/cm²", "family": "thinner and thicker dipole layers between amorphous silica and largely crystalline hafnia", "design": {"dopant": "Ho", "codopant": null, "share": 50, "cations": 12}, "added_cations_1e14_per_cm2": {"Ho": 10.88}, "method": "Learned potentials made this structure. NEP89 quenched the two films, and PET-MAD relaxed them, and then, with every mass set to 25 u, melted the middle of the stack at 5000 K, held it at 3200 K for 4.5 ps, cooled it to 1400 K in 9 ps and then to 100 K, and relaxed it. r²SCAN in our DFT code at 500 eV (PAW, Γ point, dipole correction) then relaxed it for up to 12 steps, towards 0.12 eV/Å. Atoms tagged 0 stayed where the potentials put them, and those tagged 2 moved as one body. The undoped stacks' and crystalline oxides' values were calculated beforehand in our DFT code, with the same PAW files. A threshold shift is the vacuum step of a blank, which is the same stack with a layer of HfO₂, less this stack's. The learned potential is poor for open 4f shells, so it melted Y in place of Ho, and only the DFT relaxation tells the two apart. There Ho is trivalent, with its 4f electrons held in the core, so their levels are left out of the gap. The blank's layer has as many cations as this one. What HSE06 adds to the blank is taken from a blank with eight. No cell was tested for whether bonds still join the silica to the hafnia.", "check_against_measurements": "At this dose the method failed its check. With La, Al and Y, mean shifts from the blank were 0.37 V off, where predicting no shift gives 0.29, though the three came out in the measured order. From the stack with no layer, which wasn't the check's zero, they were 0.20 V off. The measured values were interpolated or scaled from other doses, and the other elements and quantities are unchecked at this one. No measured shift was compared for Ho.", "limits": "There is no silicon channel, gate metal or fixed charge, and the layer was put at the interface by hand. The potentials have no explicit long-range electrostatics. PET-MAD's energies favour large dipoles more than r²SCAN's do, so it probably exaggerates differences between layers. The slab's free faces can set its gap. The melt's height is fixed by an assumed volume for each oxide, which the added thickness mostly repeats.", "note": "This is one small glass. Its step scatters from glass to glass by 0.6 to 1.2 V, depending on the layer, so only the mean of many is a prediction. A state's shares are as our DFT code divides it among the atoms, and another division would give other shares.", "caution": "Some of these results are doubtful; see the notes after them.", "zero_of_the_shifts": "The blank only adds HfO₂ to HfO₂, which should shift nothing, yet its vacuum step lies 0.41 ± 0.05 V from that of the stack with no layer, for an unknown cause. So the zero of these shifts is unsure by about that much, and those from the blank were mostly more negative than the measured ones.", "threshold_shift_of_all_cells_V": {"mean": -0.715, "standard_error": 0.075, "cells": 128, "mean_from_the_stack_with_no_layer": -0.305}, "r2SCAN": {"vacuum_step_hafnia_less_silica_eV": -0.268, "slab_gap_eV": 3.585, "highest_filled_state_shares": {"O": 0.95, "Si": 0.0, "Hf": 0.04, "Ho": 0.01}, "lowest_empty_state_shares": {"O": 0.56, "Si": 0.42, "Hf": 0.0, "Ho": 0.02}, "threshold_shift_V": -1.542, "largest_force_left_eV_per_angstrom": 0.658, "dopants": {"Ho": {"effective_coordination_number": 5.69, "oxygen_bond_angstrom": 2.26, "share_of_its_oxygens_on_Si": 0.48, "share_of_its_oxygens_on_Hf": 0.58}}, "Si_O_Si_bridges": 37, "oxygens_on_one_Si": 21, "O_O_bonds": 0}, "structure_from_the_learned_potentials": {"cell_angstrom": [10.5, 10.5, 30.0], "elements": "O Si Si Si O O O Si O O O Si Si O Si O Si Si Si O Si O O Si O O O Si Si O O O O O Si O O Si O O Si O O O O Si O O Si O O O O Si O Si O O O Si Si O O Si O O O O O O O O Hf O O Hf O O O O Hf O O Hf Hf O Hf O O O Hf O Hf O O O O O Hf O Hf O O O Hf O O Hf O O Hf Hf O O Hf O O O O Hf Hf O O O O Hf O Hf O O Hf O O O Hf O O O Hf O Hf O O Hf O Ho O O O O O O O Ho Ho O O O O O O Ho Ho O Ho Ho O Ho Ho O O Ho Ho Ho", "tags": "111000111110010001101110010110011100010110000011001010110000011100100001212122111212211222111112212121112212111121222211221111222212112222221121111111111111111111111111111111", "positions_angstrom": [[4.503, 5.935, 11.769], [4.61, 7.551, 11.961], [6.644, 7.071, 8.938], [1.159, 3.825, 5.85], [6.919, 7.622, 5.866], [6.469, 1.469, 6.088], [10.351, 4.267, 9.89], [9.306, 3.548, 10.962], [1.947, 2.408, 11.4], [8.464, 2.554, 10.007], [4.431, 8.327, 10.476], [8.874, 3.632, 6.176], [10.361, 4.846, 8.351], [3.987, 0.458, 10.883], [3.841, 4.795, 5.654], [1.033, 4.197, 7.437], [7.846, 0.888, 6.765], [7.57, 1.181, 9.92], [3.568, 9.652, 10.064], [4.77, 3.497, 5.255], [9.249, 10.179, 16.796], [0.159, 0.622, 10.597], [0.878, 0.843, 13.362], [8.081, 8.376, 6.75], [1.217, 0.791, 8.087], [8.404, 4.573, 11.799], [1.856, 8.238, 7.268], [2.402, 6.965, 13.777], [0.801, 10.289, 9.358], [8.982, 2.022, 6.469], [10.392, 9.069, 8.72], [7.318, 5.081, 17.688], [1.216, 7.965, 14.373], [9.295, 1.321, 16.691], [2.26, 1.358, 6.984], [3.602, 4.779, 7.253], [3.718, 9.927, 8.478], [0.748, 1.507, 11.865], [2.317, 4.683, 5.062], [7.846, 10.466, 10.897], [5.011, 1.467, 11.631], [7.567, 8.204, 8.309], [1.594, 2.268, 5.836], [10.159, 4.002, 5.224], [4.715, 6.122, 5.332], [6.066, 3.047, 6.138], [3.45, 6.601, 15.026], [5.97, 8.031, 12.633], [0.318, 7.854, 7.743], [0.245, 6.421, 8.517], [3.265, 7.989, 12.817], [8.157, 9.908, 6.209], [6.138, 1.873, 10.455], [4.162, 3.597, 8.196], [9.999, 2.617, 12.153], [10.096, 8.151, 14.712], [7.372, 3.883, 5.614], [3.384, 2.216, 7.797], [7.768, 0.681, 8.35], [3.17, 9.232, 7.101], [5.41, 7.195, 6.342], [4.136, 4.094, 9.705], [9.086, 8.261, 13.465], [4.347, 9.708, 17.103], [5.585, 6.609, 7.857], [2.811, 0.039, 6.208], [1.97, 9.46, 10.156], [9.612, 7.793, 6.623], [8.996, 4.578, 7.498], [4.389, 8.449, 6.41], [5.712, 3.369, 7.71], [9.536, 6.92, 15.598], [4.205, 10.435, 24.51], [7.939, 9.331, 16.637], [5.677, 10.436, 23.125], [3.029, 0.02, 20.827], [2.912, 8.692, 24.882], [8.198, 6.934, 22.93], [4.532, 2.944, 12.1], [9.633, 8.966, 20.799], [3.19, 3.37, 20.746], [8.201, 3.435, 22.931], [9.66, 4.932, 20.719], [4.205, 3.435, 24.512], [6.789, 5.188, 23.416], [1.898, 5.646, 13.03], [5.888, 1.672, 19.255], [5.672, 6.936, 23.122], [0.106, 1.685, 24.933], [0.106, 8.686, 24.935], [3.353, 6.859, 17.381], [7.039, 5.096, 21.115], [8.524, 3.353, 20.856], [5.59, 0.692, 12.917], [1.87, 5.236, 21.142], [2.952, 10.436, 22.924], [5.353, 8.684, 24.938], [4.378, 5.09, 20.902], [9.457, 3.435, 24.513], [7.861, 0.853, 14.224], [1.539, 5.19, 23.41], [9.507, 1.593, 20.369], [4.667, 3.433, 18.959], [1.905, 1.72, 21.354], [1.542, 1.687, 23.409], [0.421, 6.939, 23.12], [6.49, 2.012, 17.175], [6.792, 1.685, 23.418], [2.086, 5.339, 17.262], [1.77, 8.612, 21.279], [5.12, 5.34, 14.991], [3.201, 6.855, 20.821], [5.677, 3.436, 23.125], [7.022, 1.66, 21.292], [1.541, 8.688, 23.408], [0.426, 10.437, 23.119], [0.104, 5.187, 24.935], [5.35, 5.187, 24.938], [4.512, 6.822, 19.166], [5.794, 8.721, 19.522], [9.455, 6.936, 24.512], [8.203, 10.429, 22.932], [4.367, 1.574, 20.664], [10.085, 9.945, 18.162], [7.021, 10.414, 19.293], [8.314, 10.487, 20.864], [2.95, 3.438, 22.928], [9.46, 10.433, 24.511], [8.164, 5.188, 24.886], [8.166, 1.688, 24.887], [0.603, 8.68, 19.482], [2.91, 5.192, 24.881], [2.055, 7.199, 19.103], [9.833, 3.529, 18.256], [6.791, 8.686, 23.415], [2.946, 6.945, 22.926], [0.425, 3.438, 23.12], [2.914, 1.689, 24.881], [4.202, 6.938, 24.51], [5.354, 1.685, 24.938], [5.899, 5.163, 19.377], [2.882, 8.94, 16.866], [8.164, 8.685, 24.888], [8.109, 3.338, 17.279], [1.779, 10.387, 19.312], [6.119, 4.428, 11.309], [6.989, 7.113, 19.202], [6.997, 8.759, 21.271], [6.328, 4.662, 13.48], [5.338, 8.436, 17.341], [4.382, 0.171, 15.786], [4.537, 3.408, 15.28], [4.545, 0.019, 18.525], [3.262, 3.495, 17.165], [0.64, 5.199, 19.071], [10.294, 9.65, 15.534], [6.914, 6.265, 10.203], [2.004, 3.258, 19.108], [4.722, 5.411, 17.019], [7.25, 3.217, 19.304], [4.272, 8.809, 20.799], [7.806, 7.189, 17.074], [7.397, 9.662, 12.816], [1.767, 1.651, 16.511], [8.565, 6.903, 20.737], [2.844, 4.302, 11.515], [6.761, 6.43, 15.309], [0.521, 1.62, 18.536], [5.874, 1.648, 15.003], [8.599, 3.731, 15.277], [9.888, 7.092, 18.87], [8.246, 5.591, 13.986], [9.587, 1.901, 14.514], [2.063, 10.471, 15.276]]}, "structure_after_r2SCAN": {"cell_angstrom": [10.5, 10.5, 30.0], "elements": "O Si Si Si O O O Si O O O Si Si O Si O Si Si Si O Si O O Si O O O Si Si O O O O O Si O O Si O O Si O O O O Si O O Si O O O O Si O Si O O O Si Si O O Si O O O O O O O O Hf O O Hf O O O O Hf O O Hf Hf O Hf O O O Hf O Hf O O O O O Hf O Hf O O O Hf O O Hf O O Hf Hf O O Hf O O O O Hf Hf O O O O Hf O Hf O O Hf O O O Hf O O O Hf O Hf O O Hf O Ho O O O O O O O Ho Ho O O O O O O Ho Ho O Ho Ho O Ho Ho O O Ho Ho Ho", "tags": "111000111110010001101110010110011100010110000011001010110000011100100001212122111212211222111112212121112212111121222211221111222212112222221121111111111111111111111111111111", "positions_angstrom": [[4.8, 5.882, 12.032], [4.869, 7.542, 11.796], [6.503, 7.204, 9.014], [1.159, 3.825, 5.85], [6.919, 7.622, 5.866], [6.469, 1.469, 6.088], [10.358, 4.168, 9.803], [9.316, 3.571, 10.889], [2.042, 2.457, 11.09], [8.198, 2.66, 10.131], [4.684, 8.167, 10.188], [8.874, 3.632, 6.176], [10.361, 4.846, 8.351], [3.883, 0.232, 10.939], [3.841, 4.795, 5.654], [1.033, 4.197, 7.437], [7.846, 0.888, 6.765], [7.543, 1.128, 9.897], [3.585, 9.464, 10.016], [4.77, 3.497, 5.255], [9.12, 10.284, 16.262], [0.196, 0.638, 10.465], [1.048, 0.891, 13.05], [8.081, 8.376, 6.75], [1.217, 0.791, 8.087], [8.507, 4.714, 11.647], [1.856, 8.238, 7.268], [2.441, 7.111, 13.288], [0.851, 10.232, 9.313], [8.982, 2.022, 6.469], [10.392, 9.069, 8.72], [7.3, 5.178, 16.867], [1.343, 8.152, 13.929], [9.225, 1.413, 16.301], [2.26, 1.358, 6.984], [3.602, 4.779, 7.253], [3.718, 9.927, 8.478], [0.85, 1.578, 11.61], [2.317, 4.683, 5.062], [7.949, 10.506, 10.907], [5.029, 1.254, 11.446], [7.567, 8.204, 8.309], [1.594, 2.268, 5.836], [10.159, 4.002, 5.224], [4.715, 6.122, 5.332], [6.066, 3.047, 6.138], [3.496, 6.742, 14.5], [6.146, 8.173, 12.41], [0.318, 7.854, 7.743], [0.245, 6.421, 8.517], [3.386, 8.047, 12.313], [8.157, 9.908, 6.209], [5.978, 1.59, 10.148], [4.162, 3.597, 8.196], [10.134, 2.688, 11.988], [10.224, 8.32, 14.278], [7.372, 3.883, 5.614], [3.384, 2.216, 7.797], [7.768, 0.681, 8.35], [3.17, 9.232, 7.101], [5.41, 7.195, 6.342], [4.204, 4.121, 9.714], [9.357, 8.575, 12.984], [4.368, 9.824, 16.434], [5.585, 6.609, 7.857], [2.811, 0.039, 6.208], [1.978, 9.287, 10.076], [9.612, 7.793, 6.623], [8.996, 4.578, 7.498], [4.389, 8.449, 6.41], [5.712, 3.369, 7.71], [9.619, 7.038, 15.061], [4.07, 10.463, 23.648], [7.926, 9.448, 15.602], [5.543, 10.464, 22.263], [2.914, 0.036, 19.941], [2.778, 8.721, 24.02], [8.063, 6.962, 22.068], [4.695, 2.758, 11.983], [9.527, 8.902, 20.164], [3.079, 3.434, 19.916], [8.066, 3.463, 22.07], [9.575, 5.095, 20.063], [4.071, 3.464, 23.65], [6.655, 5.216, 22.554], [1.901, 5.789, 12.578], [5.758, 1.721, 18.584], [5.538, 6.965, 22.26], [-0.028, 1.713, 24.071], [-0.029, 8.715, 24.073], [3.213, 6.896, 16.649], [6.927, 5.156, 20.283], [8.454, 3.492, 20.0], [5.666, 0.543, 12.718], [1.759, 5.27, 20.304], [2.817, 10.465, 22.062], [5.218, 8.712, 24.076], [4.26, 5.158, 20.018], [9.322, 3.463, 23.651], [8.004, 1.296, 13.803], [1.404, 5.218, 22.549], [9.407, 1.632, 19.773], [4.472, 3.422, 18.155], [1.712, 1.718, 20.4], [1.408, 1.716, 22.547], [0.287, 6.967, 22.258], [6.396, 2.194, 16.408], [6.658, 1.714, 22.556], [1.961, 5.374, 16.492], [1.656, 8.659, 20.434], [5.163, 5.428, 14.403], [3.074, 6.926, 20.001], [5.542, 3.465, 22.263], [6.877, 1.653, 20.412], [1.407, 8.716, 22.546], [0.292, 10.466, 22.257], [-0.031, 5.215, 24.073], [5.216, 5.215, 24.076], [4.378, 6.985, 18.374], [5.668, 8.764, 18.793], [9.32, 6.964, 23.65], [8.069, 10.458, 22.07], [4.22, 1.642, 19.949], [9.562, 9.991, 17.803], [6.896, 10.459, 18.448], [8.25, 10.486, 19.99], [2.815, 3.466, 22.066], [9.325, 10.462, 23.649], [8.029, 5.216, 24.024], [8.031, 1.716, 24.025], [0.413, 8.683, 18.759], [2.775, 5.22, 24.02], [1.872, 7.217, 18.314], [9.573, 3.555, 17.975], [6.656, 8.714, 22.553], [2.811, 6.974, 22.064], [0.29, 3.466, 22.258], [2.779, 1.717, 24.019], [4.068, 6.966, 23.648], [5.219, 1.714, 24.076], [5.759, 5.211, 18.505], [2.953, 8.98, 16.204], [8.029, 8.714, 24.026], [8.042, 3.385, 16.672], [1.607, 10.345, 18.417], [6.294, 4.296, 11.174], [6.833, 7.137, 18.416], [6.892, 8.796, 20.43], [6.55, 4.2, 13.393], [5.487, 8.666, 16.596], [4.273, 0.47, 15.278], [4.154, 3.645, 14.491], [4.371, 0.028, 17.945], [3.032, 3.511, 16.396], [0.506, 5.268, 18.368], [10.424, 9.742, 15.251], [6.821, 6.254, 10.181], [1.825, 3.36, 18.324], [4.705, 5.49, 16.4], [7.022, 3.345, 18.56], [4.147, 8.84, 20.085], [7.742, 7.356, 16.422], [7.554, 9.802, 12.889], [1.481, 1.845, 15.82], [8.396, 6.936, 19.941], [3.041, 4.197, 11.576], [6.821, 6.543, 14.608], [0.402, 1.695, 18.137], [5.861, 2.091, 14.275], [9.068, 3.909, 14.94], [9.696, 7.137, 18.061], [8.463, 5.544, 13.714], [9.893, 2.041, 14.281], [2.088, 10.57, 14.817]]}, "notes_on_the_results": {"known_limit": "Where our DFT code holds a lanthanide's 4f shell in the core, it uses pslibrary's PAW files with an added f projector. That projector was set by agreement with VASP, so a repeat in VASP isn't wholly independent. "}, "run_times": ["melt and quench of 2 cells with the learned potential PET-MAD, 64 runs (174 atoms): 2,765 to 5,926 s each on 4 vCPUs (AMD EPYC, Intel Xeon).", "r²SCAN relaxation in our DFT code, 128 runs (174 atoms): 174 to 1,104 s each on 16 vCPUs (AMD EPYC, Intel Xeon).", "HSE06 single point in our DFT code, 4 runs (174 atoms): 585 to 1,023 s each on 16 vCPUs (AMD EPYC, Intel Xeon)."]}